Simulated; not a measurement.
{"formula": "CsF", "space_group": "Fm-3m", "property": "relaxed structure and ground state", "method": {"name": "r²SCAN+D3", "program": "dft", "in_general": "The crystal is relaxed with density functional theory in a plane-wave PAW code, using r²SCAN+D3, with spin. That is r²SCAN, a meta-GGA functional, with the D3(BJ) correction for dispersion forces. DFT starts from a learned potential's guess (PET-MAD or PET-OMat) where that lies near the starting structure, and from the starting structure too where the guess goes far. A few collinear magnetic orders are tried wherever a moment survives, and the relaxation keeps the starting symmetry unless such an order lowers it. All this is at 0 K, for perfectly ordered crystals, without zero-point energy, spin–orbit coupling or a Hubbard U. D3 adds an attraction between pairs of atoms, whose strength goes by their elements and their numbers of neighbours. It is used with Becke–Johnson damping and without its three-body term. D4 has one, but its pair terms differ too, since they depend on charges and have other fitted numbers. In the binding between layers, chains or molecules, that difference outweighed the triples in about half of 38 crystals that we compared. For some elements the pairs' strength can change abruptly with the number of neighbours, which put steps of up to 75 meV per atom in the energies of their measured crystals as we scaled the cells. Such steps turned up with Cr, Mn, Fe, Co, Ni, Ge, Mo, Tc, Ru, Pd, In, Sn, W, Re, Tl and Pb, though seldom with some of them."}, "values": {"volume_Å3_per_atom": 26.74, "density_g_per_cm3": 4.72, "formation_energy_eV_per_atom": -2.903, "band_gap_eV": 6.2, "least_direct_gap_eV": 6.2, "magnetic_order": "none"}, "structure": {"cell": {"a": 5.981}, "sites": [["Cs", "4a", 0, 0, 0], ["F", "4b", 0.5, 0.5, 0.5]], "relaxed_in": "r²SCAN+D3", "starting_structure": "a measured one from the Crystallography Open Database", "before_relaxation": {"space_group": "Fm-3m", "cell": {"a": 6.008}, "sites": [["Cs", "4a", 0, 0, 0], ["F", "4b", 0.5, 0.5, 0.5]]}}, "measured": ["Measured at an unlisted temperature: a = 6.008 Å (Wyckoff, Crystal Structures, volume 1, 1963; COD 9008621). The relaxed volume is 1.3% smaller."], "notes_on_the_results": {"notes": ["Relaxed CsF: space group Fm-3m, 2 atoms in the primitive cell, 26.74 Å³ per atom, 4.72 g/cm³", "Neighbours: Cs has 6 F at 2.99 Å [CsF₆ octahedron]. F has 6 Cs at 2.99 Å.", "Formation energy: −2.903 eV per atom, from bcc Cs (space group Im-3m) and F₂ molecules.", "Magnetism: no moments survive from a start with parallel spins.", "Band gap (r²SCAN+D3): 6.20 eV, direct, at X. The conduction bands are as low at Γ, to within 0.01 eV."]}, "run_times": {"this_calculation": ["r²SCAN+D3 single point, 2 runs (2 atoms): 2 s (9×9×9 k-mesh) and 3 s (6×6×6 k-mesh, spin-polarised) on 4 vCPUs (Intel Xeon).", "r²SCAN+D3 relaxation (2 atoms, 6×6×6 k-mesh, 4 steps): 4 s on 4 vCPUs (Intel Xeon).", "r²SCAN+D3 single point with band energies, 2 runs (2 atoms, 6×6×6 k-mesh): 1 s (bands at 6 k-points) and 3 s (bands at 46 k-points) on 4 vCPUs (Intel Xeon).", "s-dftd3, D3 dispersion energies at several volumes (2 atoms): 2 s on 4 vCPUs (AMD EPYC).", "Together these used 60 vCPU-seconds."]}}